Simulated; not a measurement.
{"material": "amorphous SiO₂/largely crystalline HfO₂ with an oxide layer of 50% Dy and 50% Gd", "family": "dipole layers between amorphous silica and largely crystalline hafnia", "design": {"dopant": "Dy", "codopant": "Gd", "share": 50}, "added_cations_1e14_per_cm2": {"Dy": 3.63, "Gd": 3.63}, "method": "Learned potentials made this structure. NEP89 quenched the two films, and PET-MAD relaxed them, and then, with every mass set to 25 u, melted the middle of the stack at 5000 K, held it at 3200 K for 4.5 ps, cooled it to 1400 K in 9 ps and then to 100 K, and relaxed it. r²SCAN in VASP at 420 eV (PAW, Γ point, dipole correction) then relaxed it for up to 12 steps, towards 0.12 eV/Å. Atoms tagged 0 stayed where the potentials put them, and those tagged 2 moved as one body. A threshold shift is the vacuum step of a blank, which is the same stack with a layer of HfO₂, less this stack's. The learned potential is poor for open 4f shells, so it melted Y in place of Dy, and only the DFT relaxation tells the two apart. There Dy is trivalent, with its 4f electrons held in the core, so their levels are left out of the gap. The learned potential is poor for open 4f shells, so it melted Y in place of Gd, and only the DFT relaxation tells the two apart. There Gd is trivalent, with its 4f electrons held in the core, so their levels are left out of the gap. Our DFT code has no PAW file of Eu, Gd or Yb with 4f in the core, so VASP calculated these cells. The undoped ones are our DFT code's.", "check_against_measurements": "This method missed its check: for six elements, differences between mean shifts were 0.32 V off, where 0.25 was allowed and predicting no change gives 0.44. That supports a large change's direction, and not its size. The other quantities are unchecked. Measured with Dy alone, in other stacks: about −0.25 V from a 1 nm cap, of which an unknown share reached the interface (Van Elshocht et al., Journal of Vacuum Science and Technology B 27, 209, 2009). Measured with Gd alone, in other stacks: about −0.35 V from a cap of unknown dose, though +0.11 V without the gate's silicon overlayer (Caraveo-Frescas et al., Applied Physics Letters, 2012).", "limits": "There is no silicon channel, gate metal or fixed charge, and the layer was put at the interface by hand. The potentials have no explicit long-range electrostatics. PET-MAD's energies favour large dipoles more than r²SCAN's do, so it probably exaggerates differences between layers. The slab's free faces can set its gap. The melt's height is fixed by an assumed volume for each oxide, which the added thickness mostly repeats.", "note": "This is one small glass. Its step scatters from glass to glass by 0.6 to 1.2 V, depending on the layer, so only the mean of many is a prediction. A state's shares are of its weight inside VASP's PAW spheres, and another division would give other shares.", "caution": "Some of these results are doubtful; see the notes after them.", "zero_of_the_shifts": "The blank only adds HfO₂ to HfO₂, which should shift nothing, yet its vacuum step lies 0.26 ± 0.05 V from that of the stack with no layer, for an unknown cause. So the zero of these shifts is unsure by about that much, and those from the blank were mostly more negative than the measured ones.", "threshold_shift_of_all_cells_V": {"mean": -0.397, "standard_error": 0.07, "cells": 128, "mean_from_the_stack_with_no_layer": -0.133}, "r2SCAN": {"vacuum_step_hafnia_less_silica_eV": -1.7, "slab_gap_eV": 3.738, "highest_filled_state_shares": {"O": 0.9, "Si": 0.0, "Hf": 0.03, "Gd": 0.03, "Dy": 0.04}, "lowest_empty_state_shares": {"O": 0.15, "Si": 0.0, "Hf": 0.84, "Gd": 0.01, "Dy": 0.0}, "threshold_shift_V": 0.684, "largest_force_left_eV_per_angstrom": 0.111, "dopants": {"Dy": {"effective_coordination_number": 4.62, "oxygen_bond_angstrom": 2.216, "share_of_its_oxygens_on_Si": 0.69, "share_of_its_oxygens_on_Hf": 0.38}, "Gd": {"effective_coordination_number": 5.31, "oxygen_bond_angstrom": 2.286, "share_of_its_oxygens_on_Si": 0.25, "share_of_its_oxygens_on_Hf": 0.83}}, "Si_O_Si_bridges": 40, "oxygens_on_one_Si": 16, "O_O_bonds": 0}, "structure_from_the_learned_potentials": {"cell_angstrom": [10.5, 10.5, 29.0], "elements": "O Si O O O Si Si Si Si O O Si O O O O Si O O O O O O Si O Si O O O O O Si O O O O Si O O Si O O Si O Si Si O O O Si Si Si Si O Si Si O Si O O O Si Si O O O O O O O O O O Hf O O O Hf Hf Hf O O O Hf O O O O Hf Hf Hf Hf O Hf Hf O O O O O Hf Hf O O O Hf Hf Hf O O O O O O O Hf O O O O O O O Hf O O Hf Hf Hf O O Hf O O O O Hf O O O O O O Hf O O O O O Gd Dy O Dy O Gd O Gd Gd O Dy Dy O O O", "tags": "10011101111111000001100011010111011110101011100001010001110100000111000122221112212121111111212211222121222122221112111221121212211122112211221211111111111111111111", "positions_angstrom": [[6.745, 0.911, 11.265], [4.524, 10.298, 5.692], [1.972, 4.996, 6.238], [3.247, 10.355, 9.773], [2.387, 5.733, 15.234], [3.54, 2.705, 12.322], [3.104, 3.962, 6.808], [10.071, 6.547, 12.176], [7.938, 10.377, 10.938], [1.108, 8.869, 9.695], [1.057, 6.134, 12.81], [1.854, 9.997, 10.61], [6.151, 0.78, 13.758], [7.453, 4.155, 10.635], [4.598, 0.019, 7.33], [3.506, 0.895, 5.028], [0.924, 6.164, 6.703], [7.426, 4.479, 6.085], [9.435, 8.549, 8.402], [9.179, 5.171, 12.325], [8.63, 0.328, 9.555], [1.912, 10.171, 6.633], [0.801, 6.593, 8.272], [9.848, 1.529, 6.036], [3.312, 7.426, 13.392], [7.231, 4.422, 17.198], [3.828, 8.836, 5.468], [0.386, 1.414, 13.222], [4.62, 3.964, 6.141], [2.774, 3.13, 11.009], [5.433, 7.655, 11.763], [0.092, 7.728, 9.25], [3.237, 8.404, 7.986], [5.162, 2.804, 12.271], [7.869, 2.965, 17.674], [5.008, 5.512, 13.465], [6.434, 1.847, 12.596], [7.57, 10.186, 7.285], [7.425, 0.143, 17.574], [2.565, 8.672, 6.512], [0.874, 0.814, 10.632], [9.697, 3.078, 6.442], [8.518, 3.784, 11.797], [7.505, 8.825, 10.814], [6.256, 7.874, 10.338], [2.15, 1.126, 5.911], [9.974, 0.565, 7.349], [9.91, 5.659, 6.319], [6.497, 2.114, 6.672], [4.389, 6.515, 12.407], [7.138, 0.727, 6.101], [10.312, 1.349, 11.73], [8.919, 4.444, 6.791], [8.658, 4.427, 8.409], [4.135, 9.626, 8.614], [7.245, 4.897, 9.226], [5.385, 8.829, 9.335], [1.92, 6.773, 14.048], [6.092, 4.233, 8.287], [7.686, 2.882, 12.867], [2.488, 2.455, 6.807], [8.942, 10.105, 8.167], [6.124, 3.7, 6.744], [1.508, 7.546, 6.029], [8.492, 1.073, 5.256], [6.836, 6.486, 9.618], [9.709, 2.785, 11.247], [10.268, 6.733, 10.518], [3.309, 4.565, 8.273], [6.03, 0.002, 5.156], [0.724, 1.404, 5.179], [3.588, 5.995, 11.138], [3.64, 2.723, 22.154], [5.39, 3.84, 22.435], [0.143, 5.25, 21.953], [5.383, 5.211, 23.904], [3.734, 10.328, 18.886], [7.201, 10.144, 19.471], [3.695, 4.787, 19.592], [7.143, 1.257, 23.544], [7.14, 0.0, 21.962], [2.033, 10.42, 14.927], [1.889, 10.46, 23.916], [7.214, 2.944, 19.658], [7.137, 7.974, 22.145], [5.543, 8.937, 20.284], [1.839, 9.008, 20.375], [3.117, 5.04, 17.596], [1.715, 6.66, 17.06], [3.556, 8.33, 19.497], [0.056, 4.972, 19.638], [1.809, 3.299, 17.472], [3.628, 5.251, 21.953], [0.142, 1.135, 20.108], [8.894, 3.838, 22.438], [8.887, 5.213, 23.905], [1.876, 4.301, 20.325], [5.282, 3.714, 20.368], [8.895, 10.461, 23.914], [5.39, 10.461, 23.918], [5.388, 9.091, 22.445], [3.854, 1.394, 20.093], [3.637, 10.499, 21.961], [7.316, 8.077, 18.31], [0.142, 2.724, 22.156], [3.634, 6.502, 23.538], [1.89, 3.841, 22.441], [0.103, 8.309, 19.456], [0.142, 0.001, 21.957], [0.136, 7.975, 22.148], [5.394, 2.404, 23.964], [1.882, 7.654, 23.968], [6.846, 4.908, 18.737], [3.382, 2.782, 18.767], [8.189, 8.318, 15.364], [3.641, 1.254, 23.544], [8.538, 1.318, 19.785], [4.619, 6.574, 19.614], [1.964, 1.452, 20.628], [1.893, 2.403, 23.972], [5.388, 7.651, 23.966], [8.918, 3.909, 20.355], [0.139, 10.322, 18.629], [7.135, 6.504, 23.534], [0.552, 4.999, 17.632], [7.133, 5.25, 21.949], [1.84, 1.898, 14.531], [8.888, 9.092, 22.441], [0.142, 1.252, 23.545], [0.332, 2.662, 18.757], [4.782, 9.65, 15.436], [8.576, 7.369, 16.959], [7.144, 2.725, 22.151], [8.884, 7.654, 23.965], [9.588, 7.883, 12.841], [1.607, 6.765, 19.252], [1.886, 9.092, 22.442], [3.636, 7.974, 22.154], [3.222, 1.216, 12.898], [9.132, 0.336, 15.329], [1.887, 5.212, 23.915], [8.891, 2.404, 23.971], [8.856, 9.127, 20.341], [0.136, 6.506, 23.538], [3.136, 2.324, 16.127], [2.053, 9.424, 12.083], [3.038, 8.168, 17.538], [9.161, 0.147, 12.005], [0.582, 2.457, 16.055], [9.391, 1.349, 17.184], [10.326, 9.51, 14.08], [1.118, 7.787, 15.023], [3.817, 9.75, 13.43], [5.952, 1.286, 19.776], [6.901, 6.762, 19.984], [5.981, 4.182, 16.276], [4.23, 4.435, 15.173], [3.31, 10.298, 16.714], [2.893, 3.49, 13.635], [7.009, 10.129, 15.47], [2.264, 4.899, 10.022], [8.298, 5.466, 16.606], [10.486, 7.848, 17.453], [9.371, 6.606, 19.61]]}, "structure_after_r2SCAN": {"cell_angstrom": [10.5, 10.5, 29.0], "elements": "O Si O O O Si Si Si Si O O Si O O O O Si O O O O O O Si O Si O O O O O Si O O O O Si O O Si O O Si O Si Si O O O Si Si Si Si O Si Si O Si O O O Si Si O O O O O O O O O O Hf O O O Hf Hf Hf O O O Hf O O O O Hf Hf Hf Hf O Hf Hf O O O O O Hf Hf O O O Hf Hf Hf O O O O O O O Hf O O O O O O O Hf O O Hf Hf Hf O O Hf O O O O Hf O O O O O O Hf O O O O O Gd Dy O Dy O Gd O Gd Gd O Dy Dy O O O", "tags": "10011101111111000001100011010111011110101011100001010001110100000111000122221112212121111111212211222121222122221112111221121212211122112211221211111111111111111111", "positions_angstrom": [[6.786, 0.911, 11.23], [4.524, 10.298, 5.692], [1.972, 4.996, 6.238], [3.261, 10.303, 9.813], [2.555, 5.695, 15.056], [3.634, 2.684, 12.146], [3.104, 3.962, 6.808], [10.126, 6.512, 12.117], [7.99, 10.392, 10.912], [1.111, 8.82, 9.721], [1.16, 6.09, 12.65], [1.832, 9.99, 10.595], [6.217, 0.828, 13.722], [7.468, 4.211, 10.638], [4.598, 0.019, 7.33], [3.506, 0.895, 5.028], [0.924, 6.164, 6.703], [7.426, 4.479, 6.085], [9.435, 8.549, 8.402], [9.244, 5.15, 12.337], [8.661, 0.365, 9.535], [1.912, 10.171, 6.633], [0.801, 6.593, 8.272], [9.848, 1.529, 6.036], [3.4, 7.406, 13.204], [7.503, 4.379, 16.979], [3.828, 8.836, 5.468], [0.509, 1.482, 13.095], [4.62, 3.964, 6.141], [2.847, 3.081, 10.838], [5.491, 7.726, 11.686], [0.078, 7.71, 9.24], [3.237, 8.404, 7.986], [5.251, 2.848, 12.177], [8.192, 2.957, 17.475], [5.235, 5.597, 13.418], [6.494, 1.868, 12.544], [7.57, 10.186, 7.285], [7.623, 0.155, 17.384], [2.565, 8.672, 6.512], [0.878, 0.816, 10.527], [9.697, 3.078, 6.442], [8.551, 3.803, 11.764], [7.572, 8.84, 10.762], [6.317, 7.909, 10.266], [2.15, 1.126, 5.911], [9.974, 0.565, 7.349], [9.91, 5.659, 6.319], [6.497, 2.114, 6.672], [4.555, 6.511, 12.325], [7.138, 0.727, 6.101], [10.353, 1.389, 11.64], [8.919, 4.444, 6.791], [8.658, 4.427, 8.409], [4.135, 9.626, 8.614], [7.251, 4.912, 9.21], [5.427, 8.859, 9.286], [2.045, 6.723, 13.881], [6.092, 4.233, 8.287], [7.75, 2.884, 12.838], [2.488, 2.455, 6.807], [8.942, 10.105, 8.167], [6.124, 3.7, 6.744], [1.508, 7.546, 6.029], [8.492, 1.073, 5.256], [6.872, 6.516, 9.556], [9.719, 2.807, 11.163], [10.216, 6.689, 10.465], [3.309, 4.565, 8.273], [6.03, 0.002, 5.156], [0.724, 1.404, 5.179], [3.821, 5.867, 11.076], [3.974, 2.706, 21.911], [5.724, 3.822, 22.192], [0.478, 5.233, 21.711], [5.718, 5.193, 23.661], [4.097, 10.319, 18.716], [7.504, 10.143, 19.274], [4.019, 4.762, 19.348], [7.477, 1.24, 23.302], [7.475, -0.017, 21.72], [2.204, 10.413, 14.75], [2.223, 10.443, 23.674], [7.545, 2.925, 19.45], [7.472, 7.957, 21.903], [5.885, 8.91, 20.071], [2.164, 8.946, 20.15], [3.375, 5.034, 17.385], [1.94, 6.648, 16.877], [3.901, 8.35, 19.314], [0.38, 4.994, 19.431], [2.069, 3.298, 17.27], [3.963, 5.233, 21.711], [0.482, 1.126, 19.886], [9.228, 3.821, 22.195], [9.221, 5.196, 23.662], [2.215, 4.289, 20.091], [5.586, 3.682, 20.141], [9.23, 10.444, 23.672], [5.725, 10.444, 23.675], [5.722, 9.074, 22.202], [4.187, 1.419, 19.874], [3.971, 10.482, 21.718], [7.636, 8.08, 18.071], [0.477, 2.706, 21.913], [3.968, 6.484, 23.296], [2.225, 3.824, 22.199], [0.388, 8.279, 19.241], [0.476, -0.016, 21.714], [0.471, 7.958, 21.906], [5.728, 2.386, 23.722], [2.217, 7.637, 23.726], [7.116, 4.863, 18.517], [3.681, 2.758, 18.523], [8.297, 8.27, 15.168], [3.976, 1.237, 23.302], [8.867, 1.292, 19.53], [4.88, 6.566, 19.36], [2.3, 1.432, 20.42], [2.227, 2.386, 23.729], [5.722, 7.634, 23.724], [9.237, 3.888, 20.135], [0.498, 10.294, 18.432], [7.47, 6.487, 23.291], [0.813, 4.977, 17.419], [7.467, 5.232, 21.707], [2.006, 1.889, 14.354], [9.223, 9.074, 22.198], [0.477, 1.235, 23.302], [0.666, 2.64, 18.567], [4.924, 9.578, 15.257], [8.827, 7.338, 16.703], [7.479, 2.707, 21.908], [9.218, 7.636, 23.723], [9.703, 7.864, 12.781], [1.769, 6.694, 19.056], [2.22, 9.074, 22.199], [3.97, 7.957, 21.912], [3.358, 1.183, 12.712], [9.322, 0.269, 15.133], [2.221, 5.194, 23.673], [9.226, 2.387, 23.729], [9.166, 9.122, 20.115], [0.471, 6.488, 23.296], [3.347, 2.297, 15.91], [1.954, 9.464, 12.107], [3.237, 8.152, 17.412], [9.222, 0.176, 11.966], [0.813, 2.469, 15.877], [9.655, 1.296, 16.984], [10.572, 9.516, 13.86], [1.277, 7.757, 14.86], [3.927, 9.716, 13.3], [6.279, 1.279, 19.613], [7.223, 6.753, 19.754], [6.243, 4.073, 16.086], [4.448, 4.365, 15.019], [3.486, 10.301, 16.565], [2.981, 3.481, 13.446], [7.186, 10.09, 15.315], [2.338, 4.925, 10.033], [8.534, 5.443, 16.356], [10.719, 7.825, 17.256], [9.644, 6.584, 19.424]]}, "notes_on_the_results": {"known_limit": "Where our DFT code holds a lanthanide's 4f shell in the core, it uses pslibrary's PAW files with an added f projector. That projector was set by agreement with VASP, so a repeat in VASP isn't wholly independent. "}, "run_times": ["melt and quench of 2 cells with the learned potential PET-MAD, 64 runs (164 atoms): 2,118 to 5,476 s each on 4 vCPUs (AMD EPYC, Intel Xeon).", "r²SCAN relaxation in VASP, 128 runs (164 atoms): 1,031 to 5,583 s each on 16 vCPUs (AMD EPYC, Intel Xeon).", "HSE06 single point in VASP, 4 runs (164 atoms): 1,487 to 2,239 s each on 16 vCPUs (AMD EPYC)."]}